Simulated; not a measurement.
{"material": "amorphous SiO₂/largely crystalline HfO₂ with an oxide layer of B, at 3.6×10¹⁴ cations/cm²", "family": "thinner and thicker dipole layers between amorphous silica and largely crystalline hafnia", "design": {"dopant": "B", "codopant": null, "share": 50, "cations": 4}, "added_cations_1e14_per_cm2": {"B": 3.63}, "method": "Learned potentials made this structure. NEP89 quenched the two films, and PET-MAD relaxed them, and then, with every mass set to 25 u, melted the middle of the stack at 5000 K, held it at 3200 K for 4.5 ps, cooled it to 1400 K in 9 ps and then to 100 K, and relaxed it. r²SCAN at 500 eV (PAW, Γ point, dipole correction) then relaxed it for up to 12 steps, towards 0.12 eV/Å. Atoms tagged 0 stayed where the potentials put them, and those tagged 2 moved as one body. The undoped stacks' and crystalline oxides' values were calculated beforehand in the DFT code, with the same PAW files. A threshold shift is the vacuum step of a blank, which is the same stack with a layer of HfO₂, less this stack's. The blank's layer has as many cations as this one. What HSE06 adds to the blank is taken from a blank with eight. No cell was tested for whether bonds still join the silica to the hafnia.", "check_against_measurements": "At this dose the method failed its check. With La, Al and Y, mean shifts from the blank were 0.165 V off, where predicting no shift gives 0.166, though the three came out in the measured order. From the stack with no layer, which wasn't the check's zero, they were 0.05 V off. The measured values were interpolated or scaled from other doses, and the other elements and quantities are unchecked at this one. No measured shift was compared for B.", "limits": "There is no silicon channel, gate metal or fixed charge, and the layer was put at the interface by hand. The potentials have no explicit long-range electrostatics. PET-MAD's energies favour large dipoles more than r²SCAN's do, so it probably exaggerates differences between layers. The slab's free faces can set its gap. The melt's height is fixed by an assumed volume for each oxide, which the added thickness mostly repeats.", "note": "This is one small glass. Its step scatters from glass to glass by 0.6 to 1.2 V, depending on the layer, so only the mean of many is a prediction. A state's shares are as the DFT code divides it among the atoms, and another division would give other shares.", "zero_of_the_shifts": "The blank only adds HfO₂ to HfO₂, which should shift nothing, yet its vacuum step lies 0.21 ± 0.05 V from that of the stack with no layer, for an unknown cause. So the zero of these shifts is unsure by about that much, and those from the blank were mostly more negative than the measured ones. This layer's mean shift is negative from the blank and positive from the stack with no layer, so the calculation doesn't show which way it moves a threshold.", "threshold_shift_of_all_cells_V": {"mean": -0.098, "standard_error": 0.08, "cells": 127, "mean_from_the_stack_with_no_layer": 0.111}, "r2SCAN": {"vacuum_step_hafnia_less_silica_eV": 0.364, "slab_gap_eV": 3.721, "highest_filled_state_shares": {"O": 0.96, "Si": 0.0, "Hf": 0.04, "B": 0.0}, "lowest_empty_state_shares": {"O": 0.72, "Si": 0.22, "Hf": 0.06, "B": 0.0}, "threshold_shift_V": -2.207, "largest_force_left_eV_per_angstrom": 0.102, "dopants": {"B": {"effective_coordination_number": 2.96, "oxygen_bond_angstrom": 1.375, "share_of_its_oxygens_on_Si": 0.0, "share_of_its_oxygens_on_Hf": 0.91}}, "Si_O_Si_bridges": 47, "oxygens_on_one_Si": 2, "O_O_bonds": 0}, "structure_from_the_learned_potentials": {"cell_angstrom": [10.5, 10.5, 28.0], "elements": "O Si O Si O O O Si Si Si Si O O O O O O O Si O O O O O O O O Si Si O O O Si Si Si Si O O O O O Si O Si Si O O Si O O O Si Si Si O O Si O O O O O O O O O O Si Si O O Si O O O Hf Hf O O O O Hf Hf O O Hf O O O Hf Hf O Hf O O O O O O Hf Hf Hf O Hf Hf O O O O O O O O O Hf Hf Hf O O O O Hf Hf O O O Hf O O Hf O Hf Hf O Hf O O O O Hf O O O O B O O O B O O O B B", "tags": "0001110010001000011100110010001011000011000011100001111111001111101111101221112211222212211111211122221112111111111222212222221111212121221222221111111111", "positions_angstrom": [[5.39, 8.342, 5.961], [2.246, 3.444, 6.045], [2.34, 6.485, 8.029], [2.395, 8.927, 11.617], [9.23, 5.269, 10.826], [6.123, 9.386, 12.736], [1.194, 2.421, 5.328], [0.856, 8.887, 6.544], [7.936, 4.606, 10.146], [4.861, 2.137, 6.66], [2.404, 6.354, 6.4], [0.125, 1.775, 7.653], [9.743, 9.154, 10.359], [1.341, 10.381, 6.106], [5.27, 7.155, 8.277], [6.27, 3.005, 6.672], [5.158, 4.375, 8.52], [3.29, 3.768, 10.213], [1.569, 1.203, 11.245], [8.121, 5.994, 13.371], [3.773, 2.955, 5.753], [7.704, 4.504, 8.556], [8.751, 9.741, 12.742], [3.271, 4.276, 13.041], [3.962, 6.274, 6.032], [1.108, 8.76, 8.141], [2.431, 8.044, 10.274], [6.443, 4.4, 7.524], [5.823, 9.786, 6.575], [7.312, 9.922, 5.986], [7.451, 10.351, 10.554], [1.628, 7.661, 5.805], [6.818, 5.601, 12.541], [6.645, 2.706, 11.64], [0.986, 2.712, 8.633], [5.941, 8.342, 9.132], [6.418, 5.698, 6.532], [5.719, 9.681, 8.204], [2.65, 0.005, 11.36], [0.919, 8.816, 12.328], [4.353, 1.982, 8.211], [0.433, 1.247, 6.149], [5.031, 0.62, 6.102], [8.786, 10.09, 6.539], [10.109, 9.685, 11.855], [5.234, 8.338, 10.578], [3.573, 8.351, 12.605], [1.553, 7.498, 9.043], [9.752, 8.802, 6.276], [9.444, 0.815, 5.687], [1.853, 4.984, 5.71], [2.584, 3.968, 11.656], [0.21, 5.193, 10.255], [5.187, 8.169, 12.191], [0.113, 0.719, 11.708], [1.954, 2.485, 12.177], [7.322, 10.329, 12.186], [5.407, 2.529, 10.626], [0.121, 3.906, 9.28], [8.699, 10.322, 8.154], [7.559, 8.148, 9.229], [6.79, 5.475, 10.896], [6.481, 3.912, 12.83], [0.326, 6.624, 9.551], [1.599, 1.728, 9.739], [2.088, 3.343, 7.644], [1.358, 4.991, 11.361], [8.404, 9.513, 9.518], [4.537, 3.137, 9.374], [7.913, 3.087, 10.728], [7.028, 1.402, 12.518], [5.295, 6.881, 6.675], [0.859, 1.458, 14.716], [7.744, 0.565, 22.668], [7.416, 9.315, 20.855], [6.726, 2.831, 14.834], [9.622, 5.552, 14.734], [8.094, 1.444, 15.076], [10.185, 0.57, 22.617], [4.888, 9.322, 20.659], [2.311, 9.505, 15.09], [2.122, 3.066, 14.417], [1.054, 4.065, 21.144], [2.493, 4.064, 22.67], [4.934, 7.57, 22.617], [8.89, 5.815, 22.244], [8.937, 2.966, 17.575], [7.744, 4.065, 22.672], [2.167, 2.315, 20.856], [1.814, 0.351, 16.413], [1.938, 4.926, 17.479], [0.552, 6.848, 14.247], [9.168, 6.195, 18.46], [6.465, 3.83, 19.092], [2.494, 0.564, 22.67], [10.29, 0.771, 16.94], [2.853, 4.654, 15.539], [1.21, 3.017, 16.867], [7.416, 2.317, 20.857], [3.639, 5.815, 22.245], [3.64, 9.314, 22.244], [6.304, 4.067, 21.145], [0.294, 3.954, 14.411], [5.735, 4.797, 17.492], [9.847, 9.793, 18.563], [2.166, 9.315, 20.855], [5.075, 1.838, 14.217], [7.326, 5.948, 17.769], [0.934, 7.124, 18.837], [0.841, 4.164, 19.04], [3.402, 0.279, 17.735], [3.804, 4.948, 17.997], [8.61, 0.76, 18.973], [3.201, 1.703, 15.544], [0.062, 2.325, 18.54], [1.053, 0.565, 21.144], [8.89, 2.316, 22.245], [10.185, 4.071, 22.614], [10.139, 2.322, 20.66], [5.285, 4.763, 15.408], [7.745, 7.565, 22.669], [1.054, 7.566, 21.142], [8.889, 9.315, 22.244], [2.494, 7.564, 22.668], [10.138, 9.324, 20.658], [10.138, 5.824, 20.658], [2.24, 7.606, 14.816], [3.944, 6.622, 14.791], [0.927, 0.586, 19.097], [9.73, 2.374, 15.599], [2.166, 5.814, 20.855], [7.206, 2.104, 18.409], [6.304, 7.565, 21.144], [2.06, 7.004, 16.787], [6.303, 0.565, 21.143], [5.175, 0.524, 16.201], [7.417, 5.814, 20.858], [10.185, 7.57, 22.615], [8.367, 3.988, 15.136], [3.639, 2.314, 22.246], [4.889, 2.321, 20.661], [4.934, 4.069, 22.617], [4.935, 0.567, 22.616], [4.888, 5.824, 20.66], [1.34, 7.764, 17.709], [6.281, 2.935, 16.784], [5.744, 0.704, 18.481], [5.667, 6.734, 12.735], [4.498, 1.298, 15.302], [0.971, 9.032, 17.388], [10.082, 5.724, 16.756], [8.874, 8.079, 18.373], [4.72, 0.474, 17.55], [4.062, 5.333, 15.158]]}, "structure_after_r2SCAN": {"cell_angstrom": [10.5, 10.5, 28.0], "elements": "O Si O Si O O O Si Si Si Si O O O O O O O Si O O O O O O O O Si Si O O O Si Si Si Si O O O O O Si O Si Si O O Si O O O Si Si Si O O Si O O O O O O O O O O Si Si O O Si O O O Hf Hf O O O O Hf Hf O O Hf O O O Hf Hf O Hf O O O O O O Hf Hf Hf O Hf Hf O O O O O O O O O Hf Hf Hf O O O O Hf Hf O O O Hf O O Hf O Hf Hf O Hf O O O O Hf O O O O B O O O B O O O B B", "tags": "0001110010001000011100110010001011000011000011100001111111001111101111101221112211222212211111211122221112111111111222212222221111212121221222221111111111", "positions_angstrom": [[5.39, 8.342, 5.961], [2.246, 3.444, 6.045], [2.34, 6.485, 8.029], [2.378, 8.949, 11.615], [9.196, 5.287, 10.801], [6.137, 9.317, 12.745], [1.194, 2.421, 5.328], [0.856, 8.887, 6.544], [7.9, 4.597, 10.158], [4.861, 2.137, 6.66], [2.404, 6.354, 6.4], [0.125, 1.775, 7.653], [9.73, 9.118, 10.36], [1.341, 10.381, 6.106], [5.27, 7.155, 8.277], [6.27, 3.005, 6.672], [5.158, 4.375, 8.52], [3.291, 3.766, 10.259], [1.526, 1.211, 11.227], [7.961, 5.971, 13.355], [3.773, 2.955, 5.753], [7.704, 4.504, 8.556], [8.741, 9.748, 12.748], [3.143, 4.253, 13.115], [3.962, 6.274, 6.032], [1.108, 8.76, 8.141], [2.414, 8.052, 10.277], [6.443, 4.4, 7.524], [5.823, 9.786, 6.575], [7.312, 9.922, 5.986], [7.447, 10.325, 10.556], [1.628, 7.661, 5.805], [6.679, 5.56, 12.52], [6.594, 2.679, 11.649], [0.986, 2.712, 8.633], [5.941, 8.342, 9.132], [6.418, 5.698, 6.532], [5.719, 9.681, 8.204], [2.615, 0.025, 11.347], [0.904, 8.823, 12.329], [4.353, 1.982, 8.211], [0.433, 1.247, 6.149], [5.031, 0.62, 6.102], [8.786, 10.09, 6.539], [10.087, 9.676, 11.849], [5.232, 8.349, 10.568], [3.56, 8.409, 12.586], [1.553, 7.498, 9.043], [9.752, 8.802, 6.276], [9.444, 0.815, 5.687], [1.853, 4.984, 5.71], [2.534, 3.964, 11.691], [0.183, 5.201, 10.251], [5.146, 8.158, 12.181], [0.065, 0.71, 11.641], [1.844, 2.494, 12.166], [7.298, 10.302, 12.191], [5.405, 2.489, 10.583], [0.121, 3.906, 9.28], [8.699, 10.322, 8.154], [7.557, 8.143, 9.202], [6.724, 5.449, 10.875], [6.331, 3.884, 12.81], [0.318, 6.62, 9.528], [1.613, 1.724, 9.718], [2.088, 3.343, 7.644], [1.33, 5.004, 11.354], [8.402, 9.5, 9.517], [4.52, 3.14, 9.379], [7.887, 3.092, 10.779], [6.933, 1.356, 12.503], [5.295, 6.881, 6.675], [0.597, 1.461, 14.735], [7.41, 0.553, 22.704], [7.082, 9.303, 20.891], [6.453, 2.866, 14.901], [9.406, 5.533, 14.784], [7.805, 1.458, 15.099], [9.851, 0.558, 22.654], [4.553, 9.309, 20.695], [2.03, 9.488, 15.104], [1.871, 3.074, 14.467], [0.719, 4.053, 21.18], [2.159, 4.051, 22.706], [4.6, 7.557, 22.653], [8.556, 5.803, 22.28], [8.648, 2.956, 17.631], [7.41, 4.053, 22.708], [1.832, 2.303, 20.892], [1.535, 0.332, 16.431], [1.636, 4.966, 17.523], [0.31, 6.828, 14.225], [8.932, 6.126, 18.514], [6.139, 3.835, 19.13], [2.16, 0.552, 22.706], [10.008, 0.776, 16.963], [2.57, 4.682, 15.566], [0.943, 3.023, 16.881], [7.082, 2.304, 20.893], [3.304, 5.802, 22.281], [3.305, 9.301, 22.28], [5.969, 4.054, 21.181], [0.04, 3.94, 14.406], [5.458, 4.81, 17.54], [9.536, 9.776, 18.611], [1.832, 9.303, 20.892], [4.866, 1.807, 14.21], [7.105, 5.893, 17.772], [0.687, 7.038, 18.815], [0.53, 4.167, 19.068], [3.12, 0.261, 17.731], [3.512, 4.997, 18.007], [8.276, 0.715, 18.988], [2.95, 1.664, 15.509], [-0.211, 2.319, 18.569], [0.719, 0.553, 21.18], [8.556, 2.303, 22.282], [9.851, 4.058, 22.65], [9.805, 2.31, 20.696], [5.005, 4.76, 15.444], [7.41, 7.553, 22.705], [0.72, 7.553, 21.178], [8.555, 9.303, 22.28], [2.16, 7.551, 22.704], [9.804, 9.312, 20.694], [9.803, 5.812, 20.695], [1.976, 7.591, 14.833], [3.683, 6.615, 14.748], [0.61, 0.569, 19.133], [9.459, 2.358, 15.629], [1.832, 5.801, 20.891], [6.907, 2.104, 18.472], [5.969, 7.553, 21.18], [1.799, 7.035, 16.778], [5.969, 0.552, 21.179], [4.912, 0.495, 16.204], [7.082, 5.802, 20.894], [9.851, 7.558, 22.651], [8.113, 3.993, 15.174], [3.305, 2.302, 22.282], [4.554, 2.308, 20.697], [4.6, 4.057, 22.653], [4.601, 0.554, 22.652], [4.553, 5.811, 20.696], [1.058, 7.753, 17.716], [6.002, 2.941, 16.834], [5.441, 0.713, 18.487], [5.512, 6.678, 12.685], [4.256, 1.268, 15.286], [0.682, 9.027, 17.443], [9.881, 5.676, 16.786], [8.653, 8.007, 18.444], [4.442, 0.462, 17.549], [3.79, 5.338, 15.166]]}, "run_times": ["melt and quench of 2 cells with the learned potential PET-MAD, 64 runs (154 atoms): 2,157 to 5,452 s each on 4 vCPUs (AMD EPYC, Intel Xeon).", "r²SCAN relaxation, 128 runs (154 atoms): 102 to 802 s each on 16 vCPUs (AMD EPYC, Intel Xeon).", "HSE06 single point, 4 runs (154 atoms): 323 to 417 s each on 16 vCPUs (AMD EPYC)."]}